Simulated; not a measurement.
{"formula": "BaY2ZnO5", "space_group": "Pnma", "property": "permittivity and refractive index", "units": {}, "notes": ["The starting structure is a measured one from the Crystallography Open Database, with 36 atoms in the primitive cell.", "A method without structure_from relaxed the crystal itself. Its time sums all of its runs on this crystal, with any search of magnetic orders. A method with structure_from starts from that ground state, whose runs its time leaves out, and so does one with relaxed_again_from, which then relaxes the crystal by its own method. Runs on elements and free atoms, which many crystals share, are mostly left out too. Machines differ, so like runs' times can differ severalfold. K-points are counted before symmetry."], "notes_on_several_methods": [{"methods": ["B3LYP", "HSE06", "HSE06+D3", "HSEsol", "PBE0", "r²SCAN0", "r²SCANh"], "note": "The force constants come from a coarser k-mesh than usual, and are corrected by the change that r²SCAN shows between the two."}, {"methods": ["B3LYP", "HSE06", "HSEsol", "PBE0", "r²SCAN0", "r²SCANh"], "note": "Those differ slightly, which adds to the error of any difference between the runs, and can by itself fail a check."}], "caution": "Some of these results are doubtful; see the notes after them.", "calculated": {"the local density approximation": [{"method": "LDA", "program": "our DFT code", "structure_from": "LDA", "calculation": "the dielectric response", "qualified_as": {"refractive index": "of the electrons alone, at long wavelengths", "birefringence": "of the electrons alone, at long wavelengths; in size"}, "caution": "Some of these results are doubtful; see the notes after them.", "values": {"static permittivity": 19.3, "electronic permittivity": 4.61, "refractive index": 2.15, "birefringence": 0.0238}, "details": {"static permittivity": "a mean over directions, with 18.4 along a, 21.1 along b and 18.4 along c of the calculated Pnma cell", "electronic permittivity": "a mean over directions, with 4.66 along a, 4.6 along b and 4.56 along c of the calculated Pnma cell", "refractive index": "a mean over directions, with 2.16 along a, 2.14 along b and 2.13 along c of the calculated Pnma cell"}, "vCPU_hours": 0.55, "longest_run": "Our DFT code, LDA DFPT Γ-point phonons, permittivity and Born charges with their ground state (36 atoms, 24 k-points, further k-points of its own for the field's response): 2.0 min on 16 vCPUs (Intel Xeon)"}], "GGAs": [{"method": "BLYP", "program": "our DFT code", "structure_from": "BLYP", "calculation": "the dielectric response", "qualified_as": {"refractive index": "of the electrons alone, at long wavelengths", "birefringence": "of the electrons alone, at long wavelengths; in size"}, "caution": "Some of these results are doubtful; see the notes after them.", "values": {"static permittivity": 25.8, "electronic permittivity": 4.4, "refractive index": 2.1, "birefringence": 0.0228}, "details": {"static permittivity": "a mean over directions, with 24.2 along a, 29.4 along b and 23.9 along c of the calculated Pnma cell", "electronic permittivity": "a mean over directions, with 4.43 along a, 4.42 along b and 4.33 along c of the calculated Pnma cell", "refractive index": "a mean over directions, with 2.1 along a, 2.1 along b and 2.08 along c of the calculated Pnma cell"}, "vCPU_hours": 0.46, "longest_run": "Our DFT code, BLYP DFPT Γ-point phonons, permittivity and Born charges with their ground state (36 atoms, 16 k-points, 16-point k-mesh for the density and further k-points of its own for the field's response): 1.7 min on 16 vCPUs (AMD EPYC)"}, {"method": "PBE", "program": "our DFT code", "structure_from": "PBE", "calculation": "the dielectric response", "qualified_as": {"refractive index": "of the electrons alone, at long wavelengths", "birefringence": "of the electrons alone, at long wavelengths; in size"}, "values": {"static permittivity": 23.5, "electronic permittivity": 4.54, "refractive index": 2.13, "birefringence": 0.0238}, "details": {"static permittivity": "a mean over directions, with 22.1 along a, 26.1 along b and 22.3 along c of the calculated Pnma cell", "electronic permittivity": "a mean over directions, with 4.58 along a, 4.55 along b and 4.48 along c of the calculated Pnma cell", "refractive index": "a mean over directions, with 2.14 along a, 2.13 along b and 2.12 along c of the calculated Pnma cell"}, "vCPU_hours": 4.7, "longest_run": "Our DFT code, PBE DFPT Γ-point phonons, permittivity and Born charges with their ground state (36 atoms, 16 k-points, 72-point k-mesh for the field's response in a reduced basis): 18 min on 16 vCPUs (Intel Xeon)"}, {"method": "PBEsol", "program": "our DFT code", "structure_from": "PBEsol", "calculation": "the dielectric response", "qualified_as": {"refractive index": "of the electrons alone, at long wavelengths", "birefringence": "of the electrons alone, at long wavelengths; in size"}, "caution": "Some of these results are doubtful; see the notes after them.", "values": {"static permittivity": 21.0, "electronic permittivity": 4.62, "refractive index": 2.15, "birefringence": 0.0243}, "details": {"static permittivity": "a mean over directions, with 19.9 along a, 23.1 along b and 20.1 along c of the calculated Pnma cell", "electronic permittivity": "a mean over directions, with 4.67 along a, 4.61 along b and 4.56 along c of the calculated Pnma cell", "refractive index": "a mean over directions, with 2.16 along a, 2.15 along b and 2.14 along c of the calculated Pnma cell"}, "vCPU_hours": 0.96, "longest_run": "Our DFT code, PBEsol DFPT Γ-point phonons, permittivity and Born charges with their ground state (36 atoms, 24 k-points, further k-points of its own for the field's response): 3.6 min on 16 vCPUs (AMD EPYC)"}, {"method": "revPBE", "program": "our DFT code", "structure_from": "revPBE", "calculation": "the dielectric response", "qualified_as": {"refractive index": "of the electrons alone, at long wavelengths", "birefringence": "of the electrons alone, at long wavelengths; in size"}, "caution": "Some of these results are doubtful; see the notes after them.", "values": {"static permittivity": 25.9, "electronic permittivity": 4.5, "refractive index": 2.12, "birefringence": 0.0232}, "details": {"static permittivity": "a mean over directions, with 24.1 along a, 29.2 along b and 24.4 along c of the calculated Pnma cell", "electronic permittivity": "a mean over directions, with 4.54 along a, 4.52 along b and 4.45 along c of the calculated Pnma cell", "refractive index": "a mean over directions, with 2.13 along a, 2.13 along b and 2.11 along c of the calculated Pnma cell"}, "vCPU_hours": 1.1, "longest_run": "Our DFT code, revPBE DFPT Γ-point phonons, permittivity and Born charges with their ground state (36 atoms, 16 k-points, 16-point k-mesh for the density and further k-points of its own for the field's response): 4.2 min on 16 vCPUs (Intel Xeon)"}, {"method": "RPBE", "program": "our DFT code", "structure_from": "RPBE", "calculation": "the dielectric response", "qualified_as": {"refractive index": "of the electrons alone, at long wavelengths", "birefringence": "of the electrons alone, at long wavelengths; in size"}, "caution": "Some of these results are doubtful; see the notes after them.", "values": {"static permittivity": 26.9, "electronic permittivity": 4.49, "refractive index": 2.12, "birefringence": 0.0229}, "details": {"static permittivity": "a mean over directions, with 24.9 along a, 30.6 along b and 25.2 along c of the calculated Pnma cell", "electronic permittivity": "a mean over directions, with 4.53 along a, 4.51 along b and 4.44 along c of the calculated Pnma cell", "refractive index": "a mean over directions, with 2.13 along a, 2.12 along b and 2.11 along c of the calculated Pnma cell"}, "vCPU_hours": 1.1, "longest_run": "Our DFT code, RPBE DFPT Γ-point phonons, permittivity and Born charges with their ground state (36 atoms, 16 k-points, 16-point k-mesh for the density and further k-points of its own for the field's response): 4.2 min on 16 vCPUs (Intel Xeon)"}], "GGAs with dispersion forces": [{"method": "PBE+D3", "program": "our DFT code", "structure_from": "PBE+D3", "calculation": "the dielectric response", "qualified_as": {"refractive index": "of the electrons alone, at long wavelengths", "birefringence": "of the electrons alone, at long wavelengths; in size"}, "values": {"static permittivity": 21.2, "electronic permittivity": 4.55, "refractive index": 2.13, "birefringence": 0.0249}, "details": {"static permittivity": "a mean over directions, with 20.1 along a, 23.4 along b and 20.3 along c of the calculated Pnma cell", "electronic permittivity": "a mean over directions, with 4.6 along a, 4.55 along b and 4.49 along c of the calculated Pnma cell", "refractive index": "a mean over directions, with 2.14 along a, 2.13 along b and 2.12 along c of the calculated Pnma cell"}, "vCPU_hours": 4.0, "longest_run": "Our DFT code, PBE+D3 DFPT Γ-point phonons, permittivity and Born charges with their ground state (36 atoms, 24 k-points, 192-point k-mesh for the field's response in a reduced basis): 15 min on 16 vCPUs (AMD EPYC)"}, {"method": "revPBE+D3", "program": "our DFT code", "structure_from": "revPBE+D3", "calculation": "the dielectric response", "qualified_as": {"refractive index": "of the electrons alone, at long wavelengths", "birefringence": "of the electrons alone, at long wavelengths; in size"}, "values": {"static permittivity": 21.2, "electronic permittivity": 4.52, "refractive index": 2.13, "birefringence": 0.0255}, "details": {"static permittivity": "a mean over directions, with 20 along a, 23.3 along b and 20.2 along c of the calculated Pnma cell", "electronic permittivity": "a mean over directions, with 4.57 along a, 4.53 along b and 4.47 along c of the calculated Pnma cell", "refractive index": "a mean over directions, with 2.14 along a, 2.13 along b and 2.11 along c of the calculated Pnma cell"}, "vCPU_hours": 0.44, "longest_run": "Our DFT code, revPBE+D3 DFPT Γ-point phonons, permittivity and Born charges with their ground state (36 atoms, 24 k-points, further k-points of its own for the field's response): 99 s on 16 vCPUs (AMD EPYC)"}], "meta-GGAs": [{"method": "r²SCAN", "program": "VASP 6.6.1", "structure_from": "r²SCAN", "calculation": "the dielectric response", "qualified_as": {"refractive index": "of the electrons alone, at long wavelengths", "birefringence": "of the electrons alone, at long wavelengths; in size"}, "notes": ["VASP calculated the response to a field from finite fields, and the vibrations at Γ from displacements in r²SCAN, for the crystal as our DFT code relaxed it."], "values": {"static permittivity": 19.1, "electronic permittivity": 4.18, "refractive index": 2.04, "birefringence": 0.0205}, "details": {"static permittivity": "a mean over directions, with 18.2 along a, 20.7 along b and 18.5 along c of the calculated Pnma cell", "electronic permittivity": "a mean over directions, with 4.22 along a, 4.17 along b and 4.14 along c of the calculated Pnma cell", "refractive index": "a mean over directions, with 2.05 along a, 2.04 along b and 2.03 along c of the calculated Pnma cell"}}, {"method": "r²SCAN", "program": "our DFT code", "structure_from": "r²SCAN", "calculation": "the dielectric response", "qualified_as": {"refractive index": "of the electrons alone, at long wavelengths", "birefringence": "of the electrons alone, at long wavelengths; in size"}, "values": {"static permittivity": 19.3, "electronic permittivity": 4.2, "refractive index": 2.05, "birefringence": 0.0208}, "details": {"static permittivity": "a mean over directions, with 18.4 along a, 21 along b and 18.6 along c of the calculated Pnma cell", "electronic permittivity": "a mean over directions, with 4.24 along a, 4.19 along b and 4.15 along c of the calculated Pnma cell", "refractive index": "a mean over directions, with 2.06 along a, 2.05 along b and 2.04 along c of the calculated Pnma cell"}, "vCPU_hours": 0.79, "longest_run": "Our DFT code, r²SCAN DFPT Γ-point phonons, permittivity and Born charges with their ground state (36 atoms, 24 k-points, further k-points of its own for the field's response): 3.0 min on 16 vCPUs (AMD EPYC)"}, {"method": "r²SCAN", "program": "our DFT code", "structure_from": "r²SCAN+rVV10", "calculation": "the dielectric response", "qualified_as": {"refractive index": "of the electrons alone, at long wavelengths", "birefringence": "of the electrons alone, at long wavelengths; in size"}, "values": {"electronic permittivity": 4.2, "refractive index": 2.05, "birefringence": 0.0211}, "details": {"electronic permittivity": "a mean over directions, with 4.25 along a, 4.2 along b and 4.16 along c of the calculated Pnma cell", "refractive index": "a mean over directions, with 2.06 along a, 2.05 along b and 2.04 along c of the calculated Pnma cell"}, "vCPU_hours": 1.5, "longest_run": "Our DFT code, r²SCAN+rVV10 finite-difference Γ-point phonons with their ground state (36 atoms, 24 k-points): 4.9 min on 16 vCPUs (AMD EPYC)", "time_is_shared_with": ["r²SCAN+rVV10"]}, {"method": "r²SCAN", "program": "our DFT code", "structure_from": "r²SCAN+D4", "calculation": "the dielectric response", "qualified_as": {"refractive index": "of the electrons alone, at long wavelengths", "birefringence": "of the electrons alone, at long wavelengths; in size"}, "values": {"electronic permittivity": 4.2, "refractive index": 2.05, "birefringence": 0.021}, "details": {"electronic permittivity": "a mean over directions, with 4.24 along a, 4.2 along b and 4.16 along c of the calculated Pnma cell", "refractive index": "a mean over directions, with 2.06 along a, 2.05 along b and 2.04 along c of the calculated Pnma cell"}, "vCPU_hours": 3.2, "longest_run": "Our DFT code, r²SCAN+D4 finite-difference Γ-point phonons with their ground state (36 atoms, 24 k-points): 11 min on 16 vCPUs (Intel Xeon)", "time_is_shared_with": ["r²SCAN+D4"]}, {"method": "r²SCAN+D3", "program": "our DFT code", "structure_from": "r²SCAN+D3", "calculation": "the dielectric response", "qualified_as": {"refractive index": "of the electrons alone, at long wavelengths", "birefringence": "of the electrons alone, at long wavelengths; in size"}, "values": {"static permittivity": 18.6, "electronic permittivity": 4.2, "refractive index": 2.05, "birefringence": 0.0211}, "details": {"static permittivity": "a mean over directions, with 17.8 along a, 20.1 along b and 17.9 along c of the calculated Pnma cell", "electronic permittivity": "a mean over directions, with 4.25 along a, 4.2 along b and 4.16 along c of the calculated Pnma cell", "refractive index": "a mean over directions, with 2.06 along a, 2.05 along b and 2.04 along c of the calculated Pnma cell"}, "vCPU_hours": 1.0, "longest_run": "Our DFT code, r²SCAN+D3 DFPT Γ-point phonons, permittivity and Born charges with their ground state (36 atoms, 24 k-points, further k-points of its own for the field's response): 3.9 min on 16 vCPUs (AMD EPYC)"}, {"method": "r²SCAN+D4", "program": "our DFT code", "structure_from": "r²SCAN+D4", "calculation": "the dielectric response", "values": {"static permittivity": 18.9}, "details": {"static permittivity": "a mean over directions, with 18.1 along a, 20.5 along b and 18.2 along c of the calculated Pnma cell"}, "vCPU_hours": 3.2, "longest_run": "Our DFT code, r²SCAN+D4 finite-difference Γ-point phonons with their ground state (36 atoms, 24 k-points): 11 min on 16 vCPUs (Intel Xeon)", "time_is_shared_with": ["r²SCAN"]}, {"method": "r²SCAN+rVV10", "program": "our DFT code", "structure_from": "r²SCAN+rVV10", "calculation": "the dielectric response", "values": {"static permittivity": 18.4}, "details": {"static permittivity": "a mean over directions, with 17.6 along a, 19.8 along b and 17.7 along c of the calculated Pnma cell"}, "vCPU_hours": 1.5, "longest_run": "Our DFT code, r²SCAN+rVV10 finite-difference Γ-point phonons with their ground state (36 atoms, 24 k-points): 4.9 min on 16 vCPUs (AMD EPYC)", "time_is_shared_with": ["r²SCAN"]}], "hybrid functionals": [{"method": "B3LYP", "program": "our DFT code", "structure_from": "B3LYP", "calculation": "the dielectric response", "qualified_as": {"refractive index": "of the electrons alone, at long wavelengths", "birefringence": "of the electrons alone, at long wavelengths; in size"}, "caution": "Some of these results are doubtful; see the notes after them.", "values": {"static permittivity": 21.8, "electronic permittivity": 3.93, "refractive index": 1.98, "birefringence": 0.0174}, "details": {"static permittivity": "a mean over directions, with 20.6 along a, 24.2 along b and 20.7 along c of the calculated Pnma cell", "electronic permittivity": "a mean over directions, with 3.96 along a, 3.94 along b and 3.89 along c of the calculated Pnma cell", "refractive index": "a mean over directions, with 1.99 along a, 1.99 along b and 1.97 along c of the calculated Pnma cell"}, "vCPU_hours": 22, "longest_run": "Our DFT code, B3LYP DFPT Γ-point phonons with their ground state (36 atoms, 8 k-points): 34 min on 32 vCPUs (Intel Xeon)"}, {"method": "HSE06", "program": "our DFT code", "structure_from": "HSE06", "calculation": "the dielectric response", "qualified_as": {"refractive index": "of the electrons alone, at long wavelengths", "birefringence": "of the electrons alone, at long wavelengths; in size"}, "caution": "Some of these results are doubtful; see the notes after them.", "values": {"static permittivity": 20.3, "electronic permittivity": 3.97, "refractive index": 1.99, "birefringence": 0.0173}, "details": {"static permittivity": "a mean over directions, with 19.1 along a, 22.1 along b and 19.7 along c of the calculated Pnma cell", "electronic permittivity": "a mean over directions, with 4.01 along a, 3.97 along b and 3.94 along c of the calculated Pnma cell", "refractive index": "a mean over directions, with 2 along a, 1.99 along b and 1.98 along c of the calculated Pnma cell"}, "vCPU_hours": 8.9, "longest_run": "Our DFT code, HSE06 DFPT permittivity and Born charges with their ground state (36 atoms, 6 k-points): 16 min on 16 vCPUs (AMD EPYC)"}, {"method": "HSE06+D3", "program": "our DFT code", "structure_from": "HSE06+D3", "calculation": "the dielectric response", "qualified_as": {"refractive index": "of the electrons alone, at long wavelengths", "birefringence": "of the electrons alone, at long wavelengths; in size"}, "values": {"static permittivity": 17.9, "electronic permittivity": 3.97, "refractive index": 1.99, "birefringence": 0.0166}, "details": {"static permittivity": "a mean over directions, with 17 along a, 19.4 along b and 17.4 along c of the calculated Pnma cell", "electronic permittivity": "a mean over directions, with 4.01 along a, 3.97 along b and 3.94 along c of the calculated Pnma cell", "refractive index": "a mean over directions, with 2 along a, 1.99 along b and 1.99 along c of the calculated Pnma cell"}, "vCPU_hours": 9.5, "longest_run": "Our DFT code, HSE06+D3 DFPT Γ-point phonons with their ground state (36 atoms, 8 k-points): 16 min on 16 vCPUs (AMD EPYC)"}, {"method": "HSEsol", "program": "our DFT code", "structure_from": "HSEsol", "calculation": "the dielectric response", "qualified_as": {"refractive index": "of the electrons alone, at long wavelengths", "birefringence": "of the electrons alone, at long wavelengths; in size"}, "caution": "Some of these results are doubtful; see the notes after them.", "values": {"static permittivity": 18.7, "electronic permittivity": 4.02, "refractive index": 2.01, "birefringence": 0.0174}, "details": {"static permittivity": "a mean over directions, with 17.7 along a, 20.2 along b and 18.2 along c of the calculated Pnma cell", "electronic permittivity": "a mean over directions, with 4.06 along a, 4.02 along b and 3.99 along c of the calculated Pnma cell", "refractive index": "a mean over directions, with 2.01 along a, 2 along b and 2 along c of the calculated Pnma cell"}, "vCPU_hours": 16, "longest_run": "Our DFT code, HSEsol DFPT Γ-point phonons with their ground state (36 atoms, 8 k-points): 39 min on 16 vCPUs (AMD EPYC)"}, {"method": "PBE0", "program": "our DFT code", "structure_from": "PBE0", "calculation": "the dielectric response", "qualified_as": {"refractive index": "of the electrons alone, at long wavelengths", "birefringence": "of the electrons alone, at long wavelengths; in size"}, "caution": "Some of these results are doubtful; see the notes after them.", "values": {"static permittivity": 19.9, "electronic permittivity": 3.96, "refractive index": 1.99, "birefringence": 0.017}, "details": {"static permittivity": "a mean over directions, with 18.8 along a, 21.7 along b and 19.4 along c of the calculated Pnma cell", "electronic permittivity": "a mean over directions, with 3.99 along a, 3.96 along b and 3.92 along c of the calculated Pnma cell", "refractive index": "a mean over directions, with 2 along a, 1.99 along b and 1.98 along c of the calculated Pnma cell"}, "vCPU_hours": 17, "longest_run": "Our DFT code, PBE0 DFPT Γ-point phonons with their ground state (36 atoms, 8 k-points): 47 min on 16 vCPUs (AMD EPYC)"}, {"method": "r²SCAN0", "program": "our DFT code", "structure_from": "r²SCAN0", "calculation": "the dielectric response", "qualified_as": {"refractive index": "of the electrons alone, at long wavelengths", "birefringence": "of the electrons alone, at long wavelengths; in size"}, "caution": "Some of these results are doubtful; see the notes after them.", "values": {"static permittivity": 17.8, "electronic permittivity": 3.8, "refractive index": 1.95, "birefringence": 0.0162}, "details": {"static permittivity": "a mean over directions, with 16.9 along a, 19.1 along b and 17.3 along c of the calculated Pnma cell", "electronic permittivity": "a mean over directions, with 3.84 along a, 3.79 along b and 3.77 along c of the calculated Pnma cell", "refractive index": "a mean over directions, with 1.96 along a, 1.95 along b and 1.94 along c of the calculated Pnma cell"}, "vCPU_hours": 29, "longest_run": "Our DFT code, r²SCAN0 DFPT Γ-point phonons with their ground state (36 atoms, 8 k-points): 92 min on 16 vCPUs (AMD EPYC)"}, {"method": "r²SCANh", "program": "our DFT code", "structure_from": "r²SCANh", "calculation": "the dielectric response", "qualified_as": {"refractive index": "of the electrons alone, at long wavelengths", "birefringence": "of the electrons alone, at long wavelengths; in size"}, "caution": "Some of these results are doubtful; see the notes after them.", "values": {"static permittivity": 18.6, "electronic permittivity": 4.01, "refractive index": 2.0, "birefringence": 0.0184}, "details": {"static permittivity": "a mean over directions, with 17.8 along a, 20.1 along b and 18 along c of the calculated Pnma cell", "electronic permittivity": "a mean over directions, with 4.05 along a, 4.01 along b and 3.97 along c of the calculated Pnma cell", "refractive index": "a mean over directions, with 2.01 along a, 2 along b and 1.99 along c of the calculated Pnma cell"}, "vCPU_hours": 24, "longest_run": "Our DFT code, r²SCANh DFPT Γ-point phonons with their ground state (36 atoms, 8 k-points): 78 min on 16 vCPUs (Intel Xeon)"}]}, "notes_on_the_results": {"notes_on_several_methods": [{"methods": ["LDA", "BLYP", "PBEsol", "revPBE", "RPBE"], "note": "The k-mesh may be coarse for the vibrations. It wasn't refined further, since a small error in their forces would change the static permittivity by under 4%."}, {"methods": ["B3LYP", "HSE06", "HSEsol", "PBE0", "r²SCAN0", "r²SCANh"], "note": "The field's k-mesh was a little too coarse. So the response is corrected by two thirds of the change that r²SCAN shows from that mesh to a converged one, since HSE06's electronic permittivity changed by about that share in our tests."}]}}